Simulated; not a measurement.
{"formula": "SnGeS3", "space_group": "P2_1/c", "property": "point defect", "of": {"defect": "Sb on Ge's site"}, "method": {"name": "HSE06 supercell at one k-point, with the atoms held where r²SCAN+rVV10 left them after a search in PBEsol, and corrected for its size", "program": "VASP 6.6.1, with our DFT code for the band gap and the permittivities, and pydefect 0.10.1 for the correction"}, "notes": ["Charges from +1 to −1 were calculated, in a supercell of 60 atoms whose images lie 10.1 Å apart. There, at one mean-value k-point, away from Γ, VASP relaxed eleven defect structures with PBEsol, and then, with r²SCAN+rVV10, the best at each charge that the defect held. A relaxation stops, often at its first step in the second functional, once it is predicted to gain under 4 meV more in the first or 8 meV in the second, and that gain is counted. One that runs out of steps may have up to 50 meV left. The size correction (after Kumagai and Oba) uses a static permittivity of 9 to 57 by axis.", "Only the nearest neighbours are listed, so longer bonds may be left out.", "The remaining notes are on the crystal's structure and ground state.", "The gap in r²SCAN+rVV10 is typically 20 to 30% too narrow, by our tests."], "caution": "Some of these results are doubtful; see the notes after them.", "values": {"host_band_gap_eV": 2.17, "stable_charges": null, "transition_levels": [{"charges": "+1/-1", "above_valence_band_eV": null, "below_conduction_band_eV": null}]}, "structure": {"cell": {"a": 7.312, "b": 10.14, "c": 6.849, "beta": 105.2}, "sites": [["Sn", "4e", 0.1234, 0.0802, 0.2743], ["Ge", "4e", 0.3177, 0.7093, 0.4966], ["S", "4e", 0.0529, 0.6769, 0.9196], ["S", "4e", 0.2225, 0.5054, 0.415], ["S", "4e", 0.4907, 0.2159, 0.6873]], "relaxed_in": "r²SCAN+rVV10", "starting_structure": "a measured one from the Crystallography Open Database"}, "ground_state": {"method": "r²SCAN+rVV10", "program": "our DFT code", "energy_above_hull_meV_per_atom": 0, "magnetic_order": "none"}, "notes_on_the_results": {"notes": ["VASP then ran HSE06 on two of the defect's structures and on the perfect cell, with the atoms held. Those are the states that were stable in r²SCAN or might become so, and the hybrid hasn't tested any other charge. The valence-band top is the perfect cell's highest level, moved by r²SCAN's step from its k-point to the true top, and the gap of 2.2 eV is HSE06's by our DFT code. These values leave out spin–orbit coupling, which hardly changes the ground state's gap.", "As the Fermi level rises through the gap, the defect's charge seems to go from +1 to −1. (+1/−1) isn't settled: at a charge of 0, the search for a trapped hole found only one that has at most a quarter of its orbital on any one atom, and whose depth this method can't give. Such a carrier can still be a small polaron that one atom shares with its neighbours. By r²SCAN or r²SCAN+rVV10, with the self-interaction taken out, most that we examined had over two thirds of their orbital on seven atoms. Whatever that state's energy, the charges +1 and −1 cross 0.81 eV above the valence-band top and 1.36 eV below the conduction-band bottom, so the acceptor level is at least that deep. The charge of +1 may not be stable at all, since the state at a charge of 0 may lie lower.", "Counting from the valence-band top, the study from r²SCAN+rVV10's energies, in the same gap, has (+1/−1) unsettled at 0.69 eV.", "At a charge of +1, it has 4 S at 2.33 to 2.40 Å, where Ge had 4 S at 2.20 to 2.25 Å. At a charge of −1, it has 4 S at 2.47 to 2.90 Å, where Ge had 4 S at 2.20 to 2.25 Å, and lies 0.4 Å off the site, and one S atom has moved 0.8 Å away from the defect's site.", "The remaining notes are on the crystal's structure and ground state.", "Learned potentials relaxed some other structures of this formula and put them higher, and DFT didn't calculate them, so one may still be lower."], "on_the_method": {"known_error": "Twenty donors' levels were 0.13 eV from measured ones on average, but the eight deeper than 0.1 eV were 0.3 off and the worst 1.2."}}, "run_times": {"this_property": ["Our DFT code, r²SCAN single point (20 atoms, 20 k-points): 8 s on 4 vCPUs (AMD EPYC).", "Our DFT code, r²SCAN single point (20 atoms, 90 k-points): 15 s on 16 vCPUs (AMD EPYC).", "Our DFT code, r²SCAN single point with band energies, 2 runs (20 atoms, 20 k-points): 9 s (bands at 30 k-points) and 16 s (bands at 78 k-points) on 16 vCPUs (AMD EPYC).", "Our DFT code, r²SCAN single point with band energies (20 atoms, 20 k-points, bands at 10 k-points): 10 s on 4 vCPUs (AMD EPYC).", "Our DFT code, HSE06 single point with band energies (20 atoms, 24 k-points, bands at 2 k-points): 2.1 min on 32 vCPUs (AMD EPYC).", "Our DFT code, r²SCAN single point with band energies (20 atoms, 40 k-points, bands at 4 k-points): 20 s on 4 vCPUs (AMD EPYC).", "Our DFT code, r²SCAN DFPT Γ-point phonons, permittivity and Born charges with their ground state (20 atoms, 32 k-points, further k-points of its own for the field's response): 88 s on 16 vCPUs (AMD EPYC).", "Our DFT code, r²SCAN DFPT Γ-point phonons with their ground state (20 atoms, 120 k-points): 2.5 min on 16 vCPUs (AMD EPYC).", "pydefect, finite-size charge corrections, 19 runs: 2 to 6 s each on 4 vCPUs (AMD EPYC), summing to 69 s.", "Its runs, timed or not, include those on the perfect crystal, and the semilocal search for the defect's structures."]}}